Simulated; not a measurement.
{"series": "the reactions of one O vacancy (at O189, a vacancy of O) in a stack of amorphous HfO₂ on amorphous In₂O₃, by the reagent", "what_changes": "the reagent", "about": "These values are gathered from the members' own records, and the series may have further members that aren't given here. A pair of members is compared in the methods that have both. The methods disagree on it if two put it in opposite orders, each by more than any stated margin, and it's otherwise too close to tell if one is within that margin. Signs are counted likewise. A percentage is null where the mean size is within the margin. Agreement between methods doesn't show that they're right.", "quantities": [{"quantity": "the reverse barrier, in eV", "methods_and_checks": [{"for": ["H that leaves"], "about": "Plane-wave PAW DFT, with waves that fade out about a cutoff of 510 eV and end at 561, the one k-point (¼, ¼, ¼) and 0.01 eV of Gaussian smearing. A learned potential proposed each route, and r²SCAN and HSE06 each relaxed its ends and its elastic band, unless a member's note says otherwise. The other hybrids are single points on HSE06's path, and the other functionals on r²SCAN's. Each member has its own lowest route, so the partner atoms can differ, as well as what the series changes. A route has a start and an end. Each is this route's own local minimum, with the reactants or the products side by side, and their lowest form can lie well under it. Against 10 measured activation energies of H₂'s reaction with dangling bonds and of the H's loss, with zero-point terms, HSE06 was 0.35 eV off on average (16% of their size). That missed our marks, but beat predicting no change between like cases. The others' mean misses were: HISS 0.36 eV (17%), r²SCAN 0.39 eV (18%). At the Si and Ge of a channel, its barriers counted from H₂ in the gas were on average 0.33 eV too low (21%), and its energies to free an H atom 0.48 eV too high (18%). Some of the measured barriers count from H₂ dissolved in the oxide, which could move that first error by 0.1 eV (6%) either way. Those are all in Si, SiGe, SiC or SiO₂, and no other material's, passivant's or step's energy was checked."}, {"for": ["H₂"], "about": "Plane-wave PAW DFT, with waves that fade out about a cutoff of 510 eV and end at 561, the one k-point (¼, ¼, ¼) and 0.01 eV of Gaussian smearing. A learned potential proposed each route, and r²SCAN and HSE06 each relaxed its ends and its elastic band, unless a member's note says otherwise. The other hybrids are single points on HSE06's path, and the other functionals on r²SCAN's. Each member has its own lowest route, so the partner atoms can differ, as well as what the series changes. A route has a start and an end. Each is this route's own local minimum, with the reactants or the products side by side, and their lowest form can lie well under it. A site alone was relaxed once from the clean stack's structure, with no search for lower forms. Against 10 measured activation energies of H₂'s reaction with dangling bonds and of the H's loss, with zero-point terms, HSE06 was 0.35 eV off on average (16% of their size). That missed our marks, but beat predicting no change between like cases. The others' mean misses were: HISS 0.36 eV (17%), r²SCAN 0.39 eV (18%). At the Si and Ge of a channel, its barriers counted from H₂ in the gas were on average 0.33 eV too low (21%), and its energies to free an H atom 0.48 eV too high (18%). Some of the measured barriers count from H₂ dissolved in the oxide, which could move that first error by 0.1 eV (6%) either way. Those are all in Si, SiGe, SiC or SiO₂, and no other material's, passivant's or step's energy was checked."}], "members": [{"member": "H that leaves", "note": "The step is H in the O vacancy → the vacancy + H on a nearby anion, in a cell of charge +1. In HSE06 the program warned that an end may lie above its minimum, which would make the barrier from it too low. In HSE06 an atom over 5 Å away moves by over 0.4 Å between the ends, so the energies may include a change in the stack itself. In r²SCAN another route's end, with the products placed otherwise, lies 0.60 eV under this one's, so the barrier from there is that much higher. The two paths differ in whether In2–O73, In13–O90, In35–O216, In13–O174, In22–O75 and In35–O101 change, so some of the functionals' spread may come from that.", "HSE06": 0.73, "HISS": 0.75, "r²SCAN": 0.63}, {"member": "H₂", "note": "The step is the O vacancy + H₂ → 2 H on its cations. In HSE06 an atom over 5 Å away moves by over 0.4 Å between the ends, so the energies may include a change in the stack itself. The two paths differ in whether In13–O90, In35–O101, In38–O126, In13–O174, In17–O126, In35–O216 and In46–O225 change, so some of the functionals' spread may come from that.", "HSE06": 0.48, "HISS": 0.68, "r²SCAN": 0.38, "r²SCAN+rVV10": 0.37, "RPBE": 0.25}], "agreement": {"margin": 0.05, "all methods": {"on_each_member's_sign": {"agree": 2, "disagree": 0}, "on_each_pair's_order": {"agree": 1, "disagree": 0}}, "HISS against HSE06": {"on_each_member's_sign": {"agree": 2, "disagree": 0}, "on_each_pair's_order": {"agree": 1, "disagree": 0}, "mean_difference": 0.11, "mean_absolute_difference_as_percent_of_the_mean_size": 18.2, "mean_absolute_difference_in_changes_between_members_as_percent_of_their_mean_size": 72.0}, "r²SCAN against HSE06": {"on_each_member's_sign": {"agree": 2, "disagree": 0}, "on_each_pair's_order": {"agree": 1, "disagree": 0}, "mean_difference": -0.1, "mean_absolute_difference_as_percent_of_the_mean_size": 16.5, "mean_absolute_difference_in_changes_between_members_as_percent_of_their_mean_size": 0.0}}}]}